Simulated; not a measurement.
{"material": "amorphous SiO₂/largely crystalline HfO₂ with an oxide layer of 50% Bi and 50% Ca", "family": "dipole layers between amorphous silica and largely crystalline hafnia", "design": {"dopant": "Ca", "codopant": "Bi", "share": 50}, "added_cations_1e14_per_cm2": {"Bi": 3.63, "Ca": 3.63}, "method": "Learned potentials made this structure. NEP89 quenched the two films, and PET-MAD relaxed them, and then, with every mass set to 25 u, melted the middle of the stack at 5000 K, held it at 3200 K for 4.5 ps, cooled it to 1400 K in 9 ps and then to 100 K, and relaxed it. r²SCAN at 500 eV (PAW, Γ point, dipole correction) then relaxed it for up to 12 steps, towards 0.12 eV/Å. Atoms tagged 0 stayed where the potentials put them, and those tagged 2 moved as one body. The undoped stacks' and crystalline oxides' values were calculated beforehand in the DFT code, with the same PAW files. A threshold shift is the vacuum step of a blank, which is the same stack with a layer of HfO₂, less this stack's.", "check_against_measurements": "This method missed its check: for six elements, differences between mean shifts were 0.32 V off, where 0.25 was allowed and predicting no change gives 0.44. That supports a large change's direction, and not its size. The other quantities are unchecked. No measured shift was compared for Bi. No measured shift was compared for Ca.", "limits": "There is no silicon channel, gate metal or fixed charge, and the layer was put at the interface by hand. The potentials have no explicit long-range electrostatics. PET-MAD's energies favour large dipoles more than r²SCAN's do, so it probably exaggerates differences between layers. The slab's free faces can set its gap. The melt's height is fixed by an assumed volume for each oxide, which the added thickness mostly repeats.", "note": "This is one small glass. Its step scatters from glass to glass by 0.6 to 1.2 V, depending on the layer, so only the mean of many is a prediction. A state's shares are as the DFT code divides it among the atoms, and another division would give other shares.", "zero_of_the_shifts": "The blank only adds HfO₂ to HfO₂, which should shift nothing, yet its vacuum step lies 0.26 ± 0.05 V from that of the stack with no layer, for an unknown cause. So the zero of these shifts is unsure by about that much, and those from the blank were mostly more negative than the measured ones.", "threshold_shift_of_all_cells_V": {"mean": -0.897, "standard_error": 0.081, "cells": 127, "mean_from_the_stack_with_no_layer": -0.626}, "r2SCAN": {"vacuum_step_hafnia_less_silica_eV": -0.485, "slab_gap_eV": 3.539, "highest_filled_state_shares": {"Si": 0.0, "O": 0.96, "Hf": 0.04, "Bi": 0.0, "Ca": 0.0}, "lowest_empty_state_shares": {"Si": 0.03, "O": 0.49, "Hf": 0.03, "Bi": 0.44, "Ca": 0.02}, "threshold_shift_V": -1.38, "largest_force_left_eV_per_angstrom": 0.083, "dopants": {"Bi": {"effective_coordination_number": 3.65, "oxygen_bond_angstrom": 2.214, "share_of_its_oxygens_on_Si": 0.75, "share_of_its_oxygens_on_Hf": 0.17}, "Ca": {"effective_coordination_number": 4.81, "oxygen_bond_angstrom": 2.373, "share_of_its_oxygens_on_Si": 0.8, "share_of_its_oxygens_on_Hf": 0.35}}, "Si_O_Si_bridges": 38, "oxygens_on_one_Si": 20, "O_O_bonds": 0}, "structure_from_the_learned_potentials": {"cell_angstrom": [10.5, 10.5, 29.0], "elements": "Si O O O O Si O Si O O O O O O O O Si O O O O Si Si O Si Si Si Si O O O O O O O O O Si O O O Si Si O O O Si O Si Si Si Si O O Si O O O O O O O Si Si O O Si Si O Si O O O O O O O Hf O O O O O O Hf Hf Hf Hf Hf Hf Hf O O Hf Hf Hf Hf Hf Hf Hf Hf Hf Hf O O O O O Hf O O O Hf O O Hf O O O O O O O O O O O O O Hf O O Hf O O O O O Hf O O O O O O Bi O Ca Bi O Ca O Ca O Bi Ca O O O Bi O O", "tags": "000001100110010111111111100010001000000110111110011101001001010011111110221112121112121112222121111112212212211121221112221222122211222211122112111111111111111111", "positions_angstrom": [[9.438, 1.567, 7.27], [3.667, 6.087, 7.43], [10.252, 8.343, 5.65], [7.912, 2.169, 7.423], [0.241, 3.894, 8.552], [1.014, 6.864, 11.291], [5.077, 10.017, 15.312], [0.986, 3.529, 7.178], [6.335, 0.138, 7.185], [6.369, 8.444, 12.44], [4.31, 0.196, 10.294], [3.45, 8.221, 8.953], [4.907, 9.695, 5.293], [1.459, 2.114, 10.589], [9.073, 8.654, 8.149], [8.528, 7.714, 13.471], [10.137, 8.046, 13.783], [6.518, 1.015, 11.35], [0.575, 5.396, 10.706], [3.714, 9.845, 13.007], [2.576, 7.046, 11.656], [7.584, 7.449, 12.139], [7.027, 1.742, 12.674], [0.295, 6.948, 12.766], [9.955, 4.848, 9.591], [6.342, 1.71, 7.54], [2.511, 9.424, 8.363], [1.383, 8.343, 5.853], [5.863, 1.775, 13.801], [2.467, 2.821, 7.301], [5.47, 8.047, 7.233], [5.261, 2.635, 6.724], [8.395, 0.982, 13.057], [9.355, 0.16, 6.49], [1.267, 4.969, 6.504], [10.402, 2.577, 6.414], [9.43, 6.233, 8.89], [3.481, 10.419, 5.705], [10.253, 1.352, 8.664], [1.695, 10.237, 9.477], [5.371, 6.485, 9.395], [2.72, 5.62, 6.183], [3.814, 9.256, 14.534], [8.696, 4.166, 10.251], [5.945, 2.064, 9.074], [5.41, 2.337, 16.285], [9.9, 0.51, 12.62], [7.583, 8.795, 5.905], [6.082, 9.27, 6.37], [5.25, 1.485, 10.429], [5.133, 2.855, 14.808], [9.392, 7.72, 9.461], [2.229, 6.995, 5.42], [3.542, 3.059, 14.641], [9.071, 9.065, 6.561], [2.196, 9.582, 5.135], [10.063, 0.329, 11.022], [1.453, 8.596, 7.459], [3.56, 4.339, 5.517], [8.265, 7.704, 10.692], [3.37, 10.364, 7.345], [0.314, 7.953, 10.265], [4.518, 7.212, 8.242], [3.714, 2.834, 6.204], [10.312, 9.615, 13.317], [7.035, 5.868, 12.364], [8.005, 9.999, 17.181], [7.13, 4.594, 13.43], [0.391, 1.658, 13.208], [0.64, 0.905, 9.924], [4.542, 2.792, 11.097], [3.457, 1.497, 5.274], [0.308, 9.807, 21.839], [3.813, 2.033, 22.047], [0.414, 7.466, 18.085], [7.912, 3.884, 17.738], [0.148, 1.669, 19.039], [7.311, 0.561, 23.428], [5.584, 3.786, 19.989], [7.307, 9.807, 21.841], [4.303, 7.676, 14.461], [2.066, 0.516, 20.319], [0.149, 7.979, 15.258], [5.559, 6.968, 23.859], [7.457, 4.492, 19.585], [3.811, 0.559, 23.426], [0.221, 3.808, 19.532], [3.483, 9.731, 19.681], [9.177, 4.513, 16.378], [2.06, 8.398, 22.323], [9.06, 3.151, 22.343], [9.058, 4.525, 23.812], [2.061, 1.711, 23.863], [5.555, 7.61, 18.545], [5.56, 8.398, 22.323], [0.291, 10.186, 19.645], [8.865, 7.447, 18.244], [2.01, 3.646, 16.045], [5.155, 0.528, 17.079], [3.69, 4.49, 19.512], [2.16, 1.677, 18.494], [7.309, 5.818, 23.438], [3.809, 5.818, 23.437], [0.228, 3.838, 15.027], [9.059, 6.967, 23.858], [5.558, 9.772, 23.79], [5.23, 8.558, 20.191], [2.058, 4.525, 23.812], [5.561, 3.15, 22.344], [7.173, 6.474, 19.066], [3.099, 3.538, 17.82], [2.48, 9.442, 15.361], [0.309, 5.817, 23.436], [1.841, 5.421, 19.654], [3.808, 4.558, 21.858], [0.31, 0.561, 23.426], [8.345, 10.151, 15.64], [7.19, 8.496, 17.356], [1.996, 8.377, 20.222], [0.309, 4.559, 21.857], [5.559, 4.526, 23.812], [7.31, 4.56, 21.857], [2.112, 3.092, 20.144], [0.31, 2.036, 22.048], [9.062, 9.77, 23.791], [2.058, 6.967, 23.857], [8.834, 6.368, 16.609], [3.81, 7.281, 22.041], [0.309, 7.281, 22.04], [9.06, 8.397, 22.323], [4.295, 6.127, 18.528], [8.933, 3.266, 20.268], [2.062, 3.15, 22.343], [9.061, 1.71, 23.865], [7.309, 7.281, 22.04], [7.312, 2.035, 22.049], [9.368, 9.718, 18.006], [4.352, 9.078, 17.809], [0.63, 6.879, 19.933], [5.563, 1.71, 23.865], [2.061, 9.772, 23.792], [1.724, 1.715, 16.501], [4.09, 0.992, 18.716], [3.805, 9.806, 21.838], [1.675, 10.048, 18.156], [3.485, 5.748, 13.544], [9.504, 8.375, 20.152], [6.507, 4.616, 10.105], [4.409, 8.753, 11.332], [2.019, 4.031, 12.713], [6.844, 8.677, 14.791], [7.29, 3.34, 12.391], [0.492, 10.294, 15.953], [5.738, 4.346, 14.28], [10.438, 3.804, 12.927], [2.047, 7.528, 16.508], [6.944, 0.514, 17.823], [0.392, 4.105, 17.523], [9.529, 5.647, 19.472], [2.782, 2.046, 12.261], [2.498, 5.581, 15.359], [8.319, 4.617, 14.467]]}, "structure_after_r2SCAN": {"cell_angstrom": [10.5, 10.5, 29.0], "elements": "Si O O O O Si O Si O O O O O O O O Si O O O O Si Si O Si Si Si Si O O O O O O O O O Si O O O Si Si O O O Si O Si Si Si Si O O Si O O O O O O O Si Si O O Si Si O Si O O O O O O O Hf O O O O O O Hf Hf Hf Hf Hf Hf Hf O O Hf Hf Hf Hf Hf Hf Hf Hf Hf Hf O O O O O Hf O O O Hf O O Hf O O O O O O O O O O O O O Hf O O Hf O O O O O Hf O O O O O O Bi O Ca Bi O Ca O Ca O Bi Ca O O O Bi O O", "tags": "000001100110010111111111100010001000000110111110011101001001010011111110221112121112121112222121111112212212211121221112221222122211222211122112111111111111111111", "positions_angstrom": [[9.438, 1.567, 7.27], [3.667, 6.087, 7.43], [10.252, 8.343, 5.65], [7.912, 2.169, 7.423], [0.241, 3.894, 8.552], [0.929, 6.858, 11.33], [4.924, 10.141, 15.239], [0.986, 3.529, 7.178], [6.335, 0.138, 7.185], [6.333, 8.552, 12.324], [4.365, 0.134, 10.196], [3.45, 8.221, 8.953], [4.907, 9.695, 5.293], [1.47, 2.116, 10.58], [9.073, 8.654, 8.149], [8.409, 7.769, 13.457], [10.013, 8.089, 13.788], [6.492, 1.028, 11.35], [0.497, 5.391, 10.738], [3.63, 9.954, 12.91], [2.483, 7.011, 11.724], [7.521, 7.507, 12.093], [6.994, 1.827, 12.635], [0.17, 6.979, 12.779], [9.926, 4.838, 9.58], [6.342, 1.71, 7.54], [2.511, 9.424, 8.363], [1.383, 8.343, 5.853], [5.866, 1.848, 13.792], [2.467, 2.821, 7.301], [5.47, 8.047, 7.233], [5.261, 2.635, 6.724], [8.41, 1.153, 13.003], [9.355, 0.16, 6.49], [1.267, 4.969, 6.504], [10.402, 2.577, 6.414], [9.43, 6.233, 8.89], [3.481, 10.419, 5.705], [10.253, 1.352, 8.664], [1.696, 10.232, 9.479], [5.37, 6.485, 9.39], [2.72, 5.62, 6.183], [3.713, 9.336, 14.434], [8.654, 4.143, 10.199], [5.952, 2.066, 9.068], [5.412, 2.384, 16.282], [9.878, 0.556, 12.594], [7.583, 8.795, 5.905], [6.082, 9.27, 6.37], [5.236, 1.456, 10.399], [5.139, 2.919, 14.813], [9.387, 7.72, 9.457], [2.229, 6.995, 5.42], [3.551, 3.131, 14.624], [9.071, 9.065, 6.561], [2.196, 9.582, 5.135], [10.06, 0.342, 11.004], [1.453, 8.596, 7.459], [3.56, 4.339, 5.517], [8.247, 7.728, 10.666], [3.37, 10.364, 7.345], [0.298, 7.953, 10.272], [4.518, 7.212, 8.242], [3.714, 2.834, 6.204], [10.197, 9.642, 13.287], [6.958, 5.941, 12.332], [7.928, 10.006, 17.088], [7.086, 4.656, 13.38], [0.417, 1.647, 13.198], [0.647, 0.911, 9.92], [4.501, 2.755, 11.042], [3.457, 1.497, 5.274], [0.239, 9.804, 21.742], [3.744, 2.03, 21.95], [0.353, 7.468, 18.025], [7.858, 3.861, 17.65], [0.091, 1.651, 18.935], [7.242, 0.558, 23.331], [5.523, 3.794, 19.907], [7.238, 9.804, 21.744], [4.296, 7.793, 14.311], [1.998, 0.496, 20.223], [0.004, 8.054, 15.27], [5.49, 6.964, 23.762], [7.397, 4.489, 19.489], [3.742, 0.556, 23.33], [0.153, 3.792, 19.462], [3.424, 9.711, 19.595], [9.137, 4.467, 16.306], [1.99, 8.395, 22.227], [8.991, 3.148, 22.246], [8.989, 4.522, 23.716], [1.992, 1.708, 23.766], [5.498, 7.605, 18.437], [5.491, 8.394, 22.226], [0.237, 10.156, 19.545], [8.804, 7.45, 18.13], [1.992, 3.689, 16.017], [5.109, 0.56, 17.046], [3.636, 4.512, 19.452], [2.107, 1.676, 18.422], [7.24, 5.814, 23.341], [3.74, 5.815, 23.341], [0.209, 3.821, 14.971], [8.99, 6.963, 23.762], [5.489, 9.769, 23.694], [5.17, 8.529, 20.089], [1.988, 4.522, 23.715], [5.492, 3.146, 22.247], [7.111, 6.472, 18.945], [3.061, 3.555, 17.758], [2.344, 9.442, 15.208], [0.24, 5.814, 23.34], [1.78, 5.419, 19.588], [3.738, 4.554, 21.762], [0.241, 0.558, 23.33], [8.187, 10.272, 15.547], [7.144, 8.485, 17.197], [1.919, 8.376, 20.118], [0.239, 4.556, 21.76], [5.49, 4.523, 23.715], [7.241, 4.556, 21.76], [2.053, 3.084, 20.058], [0.241, 2.033, 21.951], [8.993, 9.767, 23.695], [1.989, 6.964, 23.76], [8.821, 6.308, 16.541], [3.741, 7.278, 21.945], [0.24, 7.277, 21.943], [8.991, 8.393, 22.227], [4.227, 6.14, 18.454], [8.863, 3.257, 20.173], [1.992, 3.147, 22.247], [8.992, 1.706, 23.768], [7.24, 7.277, 21.944], [7.242, 2.032, 21.952], [9.316, 9.709, 17.86], [4.304, 9.087, 17.706], [0.545, 6.853, 19.86], [5.493, 1.707, 23.769], [1.992, 9.769, 23.695], [1.708, 1.749, 16.411], [4.027, 0.989, 18.658], [3.736, 9.803, 21.742], [1.628, 10.048, 18.042], [3.426, 5.776, 13.5], [9.422, 8.376, 20.046], [6.476, 4.589, 10.086], [4.356, 8.76, 11.323], [2.002, 4.069, 12.689], [6.687, 8.803, 14.684], [7.166, 3.428, 12.298], [0.423, 10.379, 15.887], [5.75, 4.41, 14.303], [10.412, 3.788, 12.897], [1.951, 7.616, 16.481], [6.874, 0.465, 17.831], [0.349, 4.105, 17.46], [9.457, 5.633, 19.406], [2.778, 2.083, 12.27], [2.429, 5.655, 15.311], [8.337, 4.622, 14.343]]}, "run_times": ["melt and quench of 2 cells with the learned potential PET-MAD, 64 runs (162 atoms): 3,067 to 6,773 s each on 4 vCPUs (AMD EPYC, Intel Xeon).", "r²SCAN relaxation, 128 runs (162 atoms): 112 to 903 s each on 16 vCPUs (AMD EPYC, Intel Xeon).", "HSE06 single point, 4 runs (162 atoms): 463 to 796 s each on 16 vCPUs (AMD EPYC)."]}